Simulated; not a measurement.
{"formula": "Ba2AmOsO6", "space_group": "Fm-3m", "property": "electric field gradients and quadrupole couplings", "method": {"name": "r²SCAN", "program": "dft", "known_error": "In our tests on 74 crystals, none a known magnet or with a U, 83 quadrupole couplings lay typically 10% from the measured ones, but small ones can be far off, and in four salts with nearly degenerate d orbitals Fe's Mössbauer splittings were mostly 1.6 to 3 times too large."}, "notes": ["The gradients are for atoms at rest. Vzz is the tensor's principal value of largest size. A coupling is the size of eQVzz/h, for the isotope's tabulated quadrupole moment Q (Stone, IAEA, INDC(NDS)-0833, 2021).", "Spin–orbit coupling is left out, which can move the gradients at and beside Am and Os. In our tests it moved some heavy elements' by next to nothing, and Bi's in Bi₂Se₃ by over half.", "The remaining notes are on the crystal's structure and ground state.", "Nearly all the compounds of Am from which the hull is built are copies of like elements' compounds, so a missing competing phase is likelier than usual.", "A partly filled 5f shell has several states in r²SCAN, and a calculation can end in one that is up to 0.1 eV per atom above the lowest, with another gap and another ranking of the magnetic orders. In our tests against measurement, r²SCAN bound trivalent americium too weakly, by about 0.8 eV for each Am atom, and tetravalent by 0.4. So it can make americium divalent where it really isn't.", "The ground state's moments on americium are the spins alone, without the orbital moments that spin–orbit coupling brings. In trivalent americium, the usual kind, the orbital moment cancels the spin, so americium may really have no moment.", "r²SCAN puts the filled 5f levels of americium too high and the empty ones too low, which can close a gap, and then makes its magnetic order unreliable.", "Without a U, r²SCAN can turn an insulating oxide or halide with moments into a metal.", "The magnetic orders were compared without spin–orbit coupling, which is strong on Os, and can change which is lowest.", "r²SCAN can give a metal moments that are too large, or that the real one lacks, and can choose the wrong order."], "caution": "Some of these results are doubtful; see the notes after them.", "structure": {"cell": {"a": 8.467}, "sites": [["Ba", "8c", 0.25, 0.25, 0.25], ["Am", "4a", 0, 0, 0], ["Os", "4b", 0.5, 0.5, 0.5], ["O", "24e", 0.267, 0, 0]], "relaxed_in": "r²SCAN", "starting_structure": "a guess, made by putting other elements into another crystal's structure, with its cell estimated from like compounds, by learned potentials and a fit to DFT's volumes"}, "values": {"sites": {"Ba": {"Vzz_1e21_V_per_m2": -0.84, "asymmetry": 0.0, "isotope": "137Ba", "quadrupole_coupling_size_MHz": 4.77, "highest_NQR_line_MHz": 2.38}, "Am": {"Vzz_1e21_V_per_m2": null}, "Os": {"Vzz_1e21_V_per_m2": null}, "O": {"Vzz_1e21_V_per_m2": 5.32, "asymmetry": 0.0, "Vzz_axis": "along ⟨100⟩ (towards a neighbouring Os)", "isotope": "17O", "quadrupole_coupling_size_MHz": 3.29, "highest_NQR_line_MHz": 0.987}}}, "ground_state": {"method": "r²SCAN", "program": "dft", "energy_above_hull_meV_per_atom": 0, "magnetic_order": "ferrimagnetic"}, "notes_on_the_results": {"notes": ["In 10²¹ V/m², Vzz comes out as +22.4 (asymmetry 0.00) at Am. That isn't given as a value, since the f shell may be partly filled, and this calculation can't be relied on for which of its orbitals are filled.", "In 10²¹ V/m², Vzz comes out as +7.42 (asymmetry 0.00) at Os. That isn't given as a value, since this run lacks the harder PAW data that we use for that element.", "Among the atoms of O, Vzz lies along 3 different directions.", "By Löwdin's projections, O's p orbital along the axis of Vzz holds 1.54 electrons, and the two across it 1.69 each on average. These counts move charge from anions to cations, so they compare only between sites with like neighbours, and to about 0.03 electron. In our tests an imbalance of under 0.2 electron followed the gradient poorly.", "At Ba, a coarser mesh of k-points may change the gradient by up to a quarter, or by 0.04 × 10²¹ V/m² where it is small.", "The gradients are those of the magnetic state, whose order, uneven filling of the orbitals or slight distortion can give a site a gradient or an asymmetry that the structure's symmetry forbids. Where it makes a site's atoms differ, the largest is given. Vzz runs from +4.60 to +5.32 at O. An NQR line leaves out the hyperfine field of that order, which would split it.", "The remaining notes are on the crystal's structure and ground state.", "A distortion to a lower symmetry strains the crystal by up to 1.1% and shifts atoms by up to 0.02 Å, which is averaged out in the structure that is given.", "Spin–orbit coupling takes the ground state's density of states at the Fermi level from 0.08 to 0.12 per eV per atom."]}, "run_times": {"this_property": ["r²SCAN single point with electric field gradients, 2 runs (10 atoms, spin-polarised): 25 s (11×11×11 k-mesh) and 1.8 min (14×14×14 k-mesh) on 16 vCPUs.", "r²SCAN single point (10 atoms, 600 k-points, spin-polarised): 30 s on 16 vCPUs (Intel Xeon).", "Together these used 44 vCPU-minutes."]}}